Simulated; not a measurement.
{"step": "IrCl2* + H* → IrCl* + HCl*", "face": "Ir(111)", "about": "Part of a network of reactions for the thermal atomic layer deposition of Ir on itself. The slab was cut from the crystal at rev-vdW-DF2's lattice (a = 3.859 Å), and is 11.1 Å thick, with its lowest 67% of atoms held. In rev-vdW-DF2's tests of this slab with Cl, CO and an adatom, a finer k-mesh than the energies' moved an energy of adsorption by up to 0.02 eV (1.0%), a wider cell (where the site was the same) by 0.05 eV (2.3%), and more held layers by 0.06 eV (2.9%), where the percentages are of those energies' mean size.", "method": "Plane-wave PAW DFT in our DFT code. rev-vdW-DF2 made the structures and vibrations, from starts that learned potentials proposed, and r²SCAN+rVV10, optB88-vdW and RPBE are single points on those structures. optB88-vdW is close kin to rev-vdW-DF2, so their agreement shows little, and RPBE has no dispersion, so it binds large fragments too weakly. A star marks what is adsorbed. Each fragment is alone in its cell on a clean face, where a film that grows is crowded and rough. Energies are electronic, with no zero-point energy unless they say so. The slab is Ir96, with its lowest 64 atoms held, in a cell of 1.03 nm² by 27.5 Å, with a dipole correction. Its k-mesh is 2×2 shifted for structures and 3×3 shifted for energies, which are extrapolated from a Gaussian smearing of 0.2 eV. Each energy had a search for lower electronic states. rev-vdW-DF2's also tested for a magnet, and the other methods have spin only where it found one. Wavenumbers are with the slab held still, so by the reduced mass the stretch of a bond to one of its atoms is too low, by up to about half where that atom is much the lighter. Reactants and products are each at their lowest found, and apart, from runs that aren't among those timed here. Atoms count as bonded within 1.22 times the sum of their covalent radii plus 0.1 Å, and hollows of different stacking aren't told apart.", "search": "The learned potential PET-MAD began 18 scans and 40 guesses with the bonds half made, and refined the lowest, which it also tried at 24 other places. Another learned potential climbed from 32 copies of the lowest tops. DFT tried 2 of the lowest paths, and a lower one may exist. Moves between sites and conformers are taken to be faster than the step. One calculator jumped between all these structures, which is the likely cause of any warning on its trajectory's energy.", "known_errors": ["Against 15 barriers of small molecules on Ru, Rh, Ir and NiAl, derived from measurements (three are those of functionals that match molecular beams, one of them RPBE), the mean absolute error was 0.41 eV (46% of the mean size) in rev-vdW-DF2, 0.50 (55%) in r²SCAN+rVV10, 0.35 (39%) in optB88-vdW and 0.16 (18%) in RPBE. On average rev-vdW-DF2 put the 7 from the gas 0.56 eV (77%) too low, the 5 splittings on the surface 0.29 eV (31%) too low and the 3 recombinations 0.28 eV (22%) too high. In rev-vdW-DF2, 29 differences between them of over 0.2 eV (0.87 on average) were 58% off, and 86% had the right sign. So rev-vdW-DF2 missed our pass mark (0.2 eV and 25%, with differences under 50% off and 85% right in sign). RPBE met it. Trends between faces are barely tested. No measured case had a halogen, a precursor or a large ligand, or was on Mo or a silicide.", "In all 26 whole reactions that were checked against tabulated enthalpies (of metal halides, carbonyls and RuO₄), all four methods put the way from the gaseous precursor to the film too far uphill, by a mean 1.6 to 1.9 eV a molecule (47% to 57% of the mean size). Their spread doesn't show this error, and how it's shared among the steps is unknown.", "A random 162 steps were searched again on PET-MAD alone, about three times as hard and from another seed. In rev-vdW-DF2 its top was over 0.1 eV lower (about 14% of a typical barrier) in 24, and that much higher in 11. Only 10 of the lower ones were converged saddles that lead to the products, and those were at most 0.5 eV lower.", "As a test of the program alone, VASP made r²SCAN+rVV10 single points on the same structures for 1099 steps of smaller fragments without spin. Its barriers differed from our DFT code's by a mean 0.004 eV (0.6% of their mean size), and by at most 0.03."], "outcome": "The top is a saddle that was converged on DFT's forces, with a negative curvature along its mode. DFT relaxations from its two sides gave the structures before and after it. Those could stop at 0.05 eV/Å, so either may be a shelf and no true minimum.", "top_above_the_reactants_eV": {"rev-vdW-DF2": 1.01, "r²SCAN+rVV10": 1.17, "optB88-vdW": 0.98, "RPBE": 0.78, "range": "0.39 eV, 40% of their mean size (0.19 eV without RPBE)"}, "reaction_energy_eV": {"rev-vdW-DF2": 0.95, "r²SCAN+rVV10": 1.07, "optB88-vdW": 0.95, "RPBE": 0.79, "range": "0.28 eV, 30% of their mean size (0.12 eV without RPBE)", "signs": "agree"}, "rates": {"about": "By transition-state theory, at kT/h over the highest in free energy of the top and the two sides, with no tunnelling, diffusion or count of equivalent paths. Where two fragments meet, a constant is per site, and is to be multiplied by both coverages. The adsorbate's atoms vibrate harmonically on a rigid slab, with imaginary modes and those under 50 cm⁻¹ raised to that, which understates the entropy of what is loosely bound.", "°C": [200, 300, 400], "forward": {"rev-vdW-DF2_zero_point_change_to_the_top_eV": -0.02, "rev-vdW-DF2_prefactor_over_the_top_at_300_°C_per_s": "1.7e+13", "log10_rate_constant_per_s": {"rev-vdW-DF2": [2.6, 4.5, 5.8], "r²SCAN+rVV10": [0.9, 3.1, 4.6], "optB88-vdW": [2.9, 4.8, 6.1], "RPBE": [5.1, 6.5, 7.6], "range": [4.2, 3.4, 3.0], "range_without_RPBE": [2.0, 1.7, 1.5]}}, "backward": {"rev-vdW-DF2_zero_point_change_to_the_top_eV": -0.02, "rev-vdW-DF2_prefactor_over_the_top_at_300_°C_per_s": "9.6e+11", "log10_rate_constant_per_s": {"rev-vdW-DF2": [11.5, 11.6, 11.6], "r²SCAN+rVV10": [11.1, 11.2, 11.3], "optB88-vdW": [11.8, 11.9, 11.9], "RPBE": [12.2, 12.2, 12.1], "range": [1.1, 1.0, 0.8], "range_without_RPBE": [0.7, 0.7, 0.6]}}}, "in_rev-vdW-DF2": {"apart": {"IrCl2*": "Ir to 3 Ir; Cl to 1 Ir", "H*": "H to 1 Ir", "IrCl*": "Ir to 3 Ir", "HCl*": "Cl to 1 Ir"}, "along_the_path": {"before": {"eV_against_the_top_on_the_structures_mesh": -0.74, "parting_Ir1–Cl2_Å": 2.25, "forming_Cl2–H4_Å": 2.84, "bonded": "Ir to 3 Ir; Cl to 1 Ir; H to 1 Ir"}, "top": {"eV_against_the_top_on_the_structures_mesh": 0.0, "parting_Ir1–Cl2_Å": 3.15, "forming_Cl2–H4_Å": 1.32, "bonded": "Ir to 3 Ir"}, "after": {"eV_against_the_top_on_the_structures_mesh": -0.08, "parting_Ir1–Cl2_Å": 3.55, "forming_Cl2–H4_Å": 1.31, "bonded": "Ir to 3 Ir; Cl to 1 Ir"}}, "at_the_top": {"bonds_to_the_slab_Å": {"Ir1–Ir(s)": [2.45, 2.47, 2.48]}, "own_bonds_Å": {"Ir1–Cl3": 2.22, "Cl2–H4": 1.32}, "bader_charge_e": -0.09, "bader_charges_e": {"Ir1": 0.27, "Cl2": -0.28, "Cl3": -0.35, "H4": 0.27}, "work_function_eV": {"clean": 5.75, "with_it": 5.92}, "d_band_centre_of_the_bonded_atoms_when_clean_eV": -2.13, "largest_move_of_a_slab_atom_Å": 0.13, "wavenumbers_cm-1": "39i 26 39 67 78 97 106 137 153 301 376 2411", "structure_Å": "Ir1 0.00 0.00 1.87; Cl2 0.38 -2.72 3.40; Cl3 -0.06 0.73 3.97; H4 0.89 -3.27 2.31; Ir(s) 1.44 -0.87 0.06; Ir(s) -0.03 1.65 0.07; Ir(s) -1.46 -0.87 0.07"}}, "notes_on_the_results": {"doubts": ["IrCl2* is 0.15 eV higher in rev-vdW-DF2 in the lowest pose found with no bond past the usual limit."]}, "run_times": ["a search for a fragment's poses with the learned potential PET-MAD (99 atoms): 537 s on 16 vCPUs (AMD EPYC).", "a search for a step's saddles with the learned potential PET-MAD (100 atoms): 2,166 s on 16 vCPUs (AMD EPYC).", "rev-vdW-DF2 search for a saddle and its ends in our DFT code, with the learned potential PET-MAD choosing the steps (100 atoms): 1,802 s on 16 vCPUs (AMD EPYC).", "rev-vdW-DF2 relaxation of a slab in our DFT code (96 atoms): 58 s on 16 vCPUs (AMD EPYC).", "rev-vdW-DF2 single point on a slab in our DFT code, with a search for lower electronic states, 3 runs (96 to 100 atoms): 30 to 619 s each on 16 vCPUs (AMD EPYC).", "r²SCAN+rVV10 single point on a slab in our DFT code, with a search for lower electronic states, 2 runs (96 to 100 atoms): 206 to 373 s each on 16 vCPUs (AMD EPYC).", "optB88-vdW single point on a slab in our DFT code, with a search for lower electronic states, 2 runs (96 to 100 atoms): 52 to 96 s each on 16 vCPUs (AMD EPYC).", "RPBE single point on a slab in our DFT code, with a search for lower electronic states, 2 runs (96 to 100 atoms): 39 to 96 s each on 16 vCPUs (AMD EPYC).", "searches for saddles and their ends with a learned potential, and not DFT (100 atoms): 50 s on one shared H100.", "rev-vdW-DF2 force constants of an adsorbate by finite differences in our DFT code (100 atoms): 725 s on 16 vCPUs (AMD EPYC)."]}